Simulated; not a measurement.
{"formula": "Ba2Mn(OH)6", "space_group": "P2_1/c", "property": "Bader charges", "method": {"name": "r²SCAN+U (U = 1.7 eV on Mn), with Bader's analysis of the density", "program": "our DFT code", "known_error": "In our tests on over 100 crystals, our DFT code's and VASP's mean charges of an element differed by 0.01 e in the median, and by about 0.3 e at most, in perchlorates, where our DFT code's match a calculation with all the electrons."}, "notes": ["A Bader charge is not an oxidation state: in a salt it's usually smaller, and in an alloy it also counts how the atoms share the space.", "Our own script averages the atoms' charges, and gives any maximum of the density on a bond between two like atoms of a non-metal or metalloid to those atoms.", "The remaining notes are on the crystal's structure and ground state.", "In our tests on oxides of divalent Mn or Ni, the gap in r²SCAN with a U was mostly too narrow, by up to 1.8 eV.", "r²SCAN+U can choose the wrong magnetic order, or give one to a crystal that really has none."], "structure": {"cell": {"a": 6.031, "b": 6.395, "c": 10.409, "beta": 124.83}, "sites": [["Ba", "4e", 0.27, 0.0619, 0.7467], ["Mn", "2a", 0, 0, 0], ["O", "4e", 0.1671, 0.0198, 0.2493], ["O", "4e", 0.2226, 0.7205, 0.0379], ["O", "4e", 0.3598, 0.2138, 0.0458], ["H", "4e", 0.3175, 0.5733, 0.8154], ["H", "4e", 0.3157, 0.7109, -0.0127], ["H", "4e", 0.284, 0.174, 0.4697]], "relaxed_in": "r²SCAN+U (U = 1.7 eV on Mn)", "starting_structure": "a measured one from the Crystallography Open Database"}, "values": {"mean_charges_e": {"Ba": 1.63, "Mn": 1.54, "O": -1.34, "H": 0.54}, "mean_basin_volumes_Å3": {"Ba": 23.3, "Mn": 10.3, "O": 15.7, "H": 2.3}}, "ground_state": {"method": "r²SCAN+U", "program": "our DFT code", "energy_above_hull_meV_per_atom": 0, "magnetic_order": "antiferromagnetic"}, "run_times": {"this_property": ["Our DFT code, r²SCAN+U single point with Bader charges (30 atoms, 120 k-points, spin-polarised): 45 s on 16 vCPUs (AMD EPYC)."]}}